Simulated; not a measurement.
{"formula": "Ti3GeO7", "space_group": "P2_1/m", "property": "phonon spectrum", "method": {"name": "harmonic phonons by finite displacements in r²SCAN+U", "program": "Our DFT code for the forces and phonopy 4.13 for the interpolation, with our own scripts for the force constants and sums", "known_error": "In our tests of r²SCAN, 11 of 136 crystals with a measured structure had an imaginary mode, and in 7 crystals whose lowest mode was at 20i to 73i cm⁻¹, VASP's lay within 9 cm⁻¹ of it."}, "notes": ["The force constants are from frozen waves at 8 distinct wavevectors, on a superlattice that is at least 7 Å across.", "The LO–TO splitting is from Born charges and ε∞ found by perturbation theory in our DFT code with r²SCAN+U.", "The optical frequencies at Γ are without the shift of the longitudinal modes.", "The zone's boundary is listed only where a wave doubles the cell.", "The dispersion's lines are in the reciprocal axes of the conventional cell, and run from Γ up to the wave that doubles the primitive cell. A point with * is interpolated, which is least sure for the lowest branches, and can make a real mode imaginary. At ζ = 0 the longitudinal modes have their shift for that direction. On a superlattice under 10 Å across, a low mode with * can be off by half or more, as one was in our test of HfVGe.", "A negative frequency is an imaginary one.", "Wavevectors q are in the reciprocal axes of the conventional cell.", "The remaining notes are on the crystal's structure and ground state.", "In our tests on oxides, the gap in r²SCAN with a U missed measured ones by 0.5 eV on average, and was about as often too wide as too narrow."], "caution": "Some of these results are doubtful; see the notes after them.", "structure": {"cell": {"a": 6.537, "b": 3.753, "c": 10.677, "beta": 96.82}, "sites": [["Ti", "2e", 0.0502, 0.25, 0.3936], ["Ti", "2e", 0.193, 0.25, 0.0642], ["Ti", "2e", 0.7417, 0.25, 0.1603], ["Ge", "2e", 0.4714, 0.25, 0.6206], ["O", "2e", 0.0639, 0.25, 0.2171], ["O", "2e", 0.2438, 0.25, 0.8803], ["O", "2e", 0.3475, 0.25, 0.4555], ["O", "2e", 0.4539, 0.25, 0.1275], ["O", "2e", 0.7451, 0.25, 0.334], ["O", "2e", 0.8565, 0.25, 0.9827], ["O", "2e", 0.9681, 0.25, 0.5738]], "relaxed_in": "r²SCAN+U (U = 1.4 eV on Ti)", "starting_structure": "a guess, made by putting other elements into another crystal's structure, and relaxing or resizing it with learned potentials"}, "values": {"has_imaginary_modes": true, "most_imaginary_frequency_cm-1": -160, "most_imaginary_at": "Γ", "highest_frequency_cm-1": 980, "optical_frequencies_at_gamma_cm-1": [-160, -151, 43, 51, 92, 116, 134, 135, 155, 159, 165, 170, 179, 193, 196, 200, 216, 220, 221, 248, 253, 254, 258, 261, 263, 276, 284, 290, 292, 294, 303, 309, 316, 330, 335, 358, 378, 379, 404, 416, 419, 434, 441, 446, 448, 451, 455, 470, 485, 500, 528, 532, 580, 601, 609, 613, 646, 656, 663, 699, 773, 859, 860], "highest_longitudinal_frequency_at_gamma_cm-1": 959, "frequencies_at_zone_boundary_cm-1": {"q = (0, 0, 1/2)": [-160, -151, 42, 44, 58, 60, 69, 74, 112, 120, 133, 146, 166, 169, 174, 177, 180, 200, 201, 211, 213, 222, 240, 248, 253, 259, 267, 268, 275, 291, 293, 296, 299, 311, 313, 330, 353, 369, 370, 370, 389, 392, 422, 425, 437, 438, 438, 459, 469, 470, 480, 489, 501, 535, 573, 599, 601, 613, 628, 656, 660, 690, 772, 777, 859, 897], "q = (0, 1/2, 0)": [-149, -149, -54, -54, 113, 113, 135, 135, 154, 154, 157, 157, 170, 170, 194, 194, 221, 221, 228, 228, 251, 251, 268, 268, 306, 306, 326, 326, 343, 343, 345, 345, 358, 358, 372, 372, 375, 375, 393, 393, 404, 404, 409, 409, 428, 428, 457, 457, 482, 482, 510, 510, 573, 573, 575, 575, 600, 600, 620, 620, 780, 780, 808, 808, 855, 855], "q = (0, 1/2, 1/2)": [-149, -149, -52, -52, 115, 115, 136, 136, 148, 148, 153, 153, 176, 176, 199, 199, 213, 213, 227, 227, 250, 250, 270, 270, 313, 313, 324, 324, 338, 338, 351, 351, 355, 355, 370, 370, 381, 381, 384, 384, 397, 397, 410, 410, 430, 430, 470, 470, 488, 488, 501, 501, 570, 570, 575, 575, 600, 600, 620, 620, 780, 780, 808, 808, 855, 855], "q = (1/2, 0, 1/2)": [-139, -137, 76, 77, 94, 98, 107, 111, 126, 132, 136, 165, 174, 175, 179, 191, 197, 197, 204, 217, 225, 226, 227, 246, 247, 248, 255, 275, 278, 285, 287, 290, 308, 309, 310, 337, 345, 349, 365, 374, 382, 405, 422, 430, 432, 435, 440, 451, 464, 467, 470, 485, 499, 521, 554, 605, 613, 615, 631, 654, 673, 690, 708, 760, 837, 979], "q = (1/2, 0, 0)": [-139, -137, 75, 77, 81, 85, 110, 116, 122, 144, 156, 157, 166, 175, 178, 190, 197, 198, 203, 210, 228, 231, 234, 243, 250, 263, 265, 274, 276, 283, 288, 288, 290, 296, 319, 332, 334, 342, 370, 377, 385, 403, 414, 430, 433, 439, 442, 448, 470, 471, 485, 486, 494, 509, 557, 605, 613, 624, 631, 653, 654, 686, 730, 746, 841, 980], "q = (1/2, 1/2, 1/2)": [-118, -118, -99, -99, 125, 125, 140, 140, 155, 155, 164, 164, 180, 180, 185, 185, 206, 206, 226, 226, 232, 232, 256, 256, 303, 303, 329, 329, 344, 344, 362, 362, 367, 367, 371, 371, 378, 378, 388, 388, 398, 398, 430, 430, 439, 439, 459, 459, 486, 486, 498, 498, 554, 554, 580, 580, 605, 605, 613, 613, 762, 762, 813, 813, 883, 883], "q = (1/2, 1/2, 0)": [-118, -118, -99, -99, 124, 124, 149, 149, 153, 153, 162, 162, 173, 173, 186, 186, 210, 210, 220, 220, 239, 239, 256, 256, 304, 304, 329, 329, 344, 344, 353, 353, 365, 365, 370, 370, 381, 381, 400, 400, 404, 404, 428, 428, 444, 444, 457, 457, 460, 460, 512, 512, 555, 555, 581, 581, 604, 604, 614, 614, 762, 762, 813, 813, 883, 883]}, "dispersion_cm-1": {"(ζ, 0, 0)": {"ζ = 0": [-160, -151, 0, 0, 0, 43, 87, 92, 118, 134, 135, 155, 165, 170, 171, 179, 193, 196, 200, 217, 220, 221, 248, 253, 255, 258, 263, 276, 284, 290, 292, 294, 301, 303, 316, 320, 330, 358, 373, 378, 404, 408, 419, 426, 434, 441, 447, 448, 455, 470, 485, 500, 515, 532, 572, 580, 601, 613, 646, 652, 656, 664, 735, 773, 859, 949], "ζ = 1/4*": [-148, -145, 48, 48, 58, 84, 104, 104, 114, 130, 145, 158, 161, 166, 182, 183, 191, 193, 201, 219, 225, 229, 238, 249, 258, 259, 271, 276, 283, 285, 285, 291, 293, 299, 318, 323, 334, 354, 373, 376, 389, 404, 420, 421, 434, 441, 442, 451, 463, 470, 483, 493, 508, 516, 566, 601, 603, 613, 645, 652, 655, 673, 727, 767, 843, 968], "ζ = 1/2": [-139, -137, 75, 77, 81, 85, 110, 116, 122, 144, 156, 157, 166, 175, 178, 190, 197, 198, 203, 210, 228, 231, 234, 243, 250, 263, 265, 274, 276, 283, 288, 288, 290, 296, 319, 332, 334, 342, 370, 377, 385, 403, 414, 430, 433, 439, 442, 448, 470, 471, 485, 486, 494, 509, 557, 605, 613, 624, 631, 653, 654, 686, 730, 746, 841, 980]}, "(0, ζ, 0)": {"ζ = 0": [-151, -118, 0, 0, 0, 43, 51, 92, 116, 134, 135, 159, 163, 165, 170, 179, 196, 200, 213, 216, 220, 221, 248, 254, 254, 261, 263, 276, 276, 284, 292, 294, 303, 309, 316, 330, 330, 335, 358, 378, 379, 404, 416, 419, 434, 446, 448, 451, 455, 470, 485, 500, 528, 532, 580, 600, 609, 613, 646, 656, 663, 699, 773, 800, 859, 860], "ζ = 1/4*": [-106, -70, -61, 37, 73, 92, 131, 141, 142, 156, 162, 166, 174, 182, 186, 193, 196, 205, 221, 228, 239, 242, 253, 261, 266, 295, 296, 303, 319, 320, 325, 330, 330, 338, 346, 352, 359, 371, 371, 387, 390, 401, 408, 411, 424, 430, 439, 447, 454, 465, 492, 512, 536, 564, 576, 581, 606, 614, 616, 625, 735, 752, 789, 805, 854, 854], "ζ = 1/2": [-149, -149, -54, -54, 113, 113, 135, 135, 154, 154, 157, 157, 170, 170, 194, 194, 221, 221, 228, 228, 251, 251, 268, 268, 306, 306, 326, 326, 343, 343, 345, 345, 358, 358, 372, 372, 375, 375, 393, 393, 404, 404, 409, 409, 428, 428, 457, 457, 482, 482, 510, 510, 573, 573, 575, 575, 600, 600, 620, 620, 780, 780, 808, 808, 855, 855]}, "(0, 0, ζ)": {"ζ = 0": [-160, -151, 0, 0, 0, 43, 56, 92, 117, 134, 135, 155, 159, 165, 170, 179, 193, 196, 200, 220, 221, 223, 248, 253, 255, 258, 263, 267, 276, 284, 290, 294, 300, 304, 316, 330, 334, 358, 372, 378, 404, 409, 416, 419, 434, 441, 448, 449, 455, 470, 485, 485, 513, 532, 580, 586, 601, 613, 645, 646, 656, 692, 773, 777, 859, 896], "ζ = 1/4*": [-160, -151, 30, 31, 43, 53, 63, 82, 103, 134, 135, 155, 162, 166, 172, 178, 188, 200, 201, 213, 219, 221, 242, 248, 253, 259, 266, 271, 276, 289, 290, 294, 300, 305, 323, 331, 336, 362, 372, 376, 391, 407, 418, 422, 435, 439, 440, 453, 469, 470, 480, 486, 508, 533, 575, 593, 601, 613, 634, 656, 656, 691, 772, 777, 859, 896], "ζ = 1/2": [-160, -151, 42, 44, 58, 60, 69, 74, 112, 120, 133, 146, 166, 169, 174, 177, 180, 200, 201, 211, 213, 222, 240, 248, 253, 259, 267, 268, 275, 291, 293, 296, 299, 311, 313, 330, 353, 369, 370, 370, 389, 392, 422, 425, 437, 438, 438, 459, 469, 470, 480, 489, 501, 535, 573, 599, 601, 613, 628, 656, 660, 690, 772, 777, 859, 897]}}, "density_of_states": {"bin_width_cm-1": 50, "percent_of_modes": [1, 2, 6, 10, 10, 8, 10, 10, 9, 6, 3, 5, 5, 1, 2, 3, 2, 1, 1, 0], "percent_imaginary": 4.7}, "mean_frequency_cm-1": null, "zero_point_energy_meV_per_atom": null, "vibrational_entropy_J_per_K_mol_atoms": null, "isochoric_heat_capacity_J_per_K_mol_atoms": null}, "ground_state": {"method": "r²SCAN+U", "program": "our DFT code", "energy_above_hull_meV_per_atom": 83, "magnetic_order": "none"}, "notes_on_the_results": {"notes": ["There are imaginary modes at 8 of the 8 wavevectors that were calculated. The lowest calculated mode is 160i cm⁻¹ at Γ. It has 58% of its kinetic energy on Ge and 39% on O, and moves the atoms mostly along b. O moves furthest. So the crystal would distort at 0 K, unless zero-point motion prevents it. Heat can make such a structure stable, which harmonic phonons can't show.", "The sums over the modes don't count as values, since they need every mode to be real. With every imaginary mode, which is 4.7% of all, taken as a real one of the same size, the sums over the zone give a mean frequency of 365 cm⁻¹, a zero-point energy of 67.8 meV per atom, and at 298 K an entropy of 18.8 and a heat capacity of 19.0 J/(K·mol of atoms). The lowest gap in the spectrum runs from 816 to 827 cm⁻¹."]}, "run_times": {"this_property": ["Our DFT code, r²SCAN+U single point (22 atoms, 96 k-points): 36 s on 4 vCPUs (AMD EPYC).", "Our DFT code, r²SCAN+U single point, 178 runs: from 11 s (22 atoms, 96 k-points) to 48 s (44 atoms, 48 k-points) on 16 vCPUs, summing to 87 min.", "Our DFT code, r²SCAN+U DFPT permittivity and Born charges with their ground state (22 atoms, 60 k-points, further k-points of its own for the field's response): 29 s on 16 vCPUs (AMD EPYC).", "phonopy, phonon spectrum and thermal properties from given force constants (22 atoms): 19 s on 4 vCPUs (Intel Xeon).", "phonopy, phonon density of states from given force constants (22 atoms): 6 s on 4 vCPUs (Intel Xeon).", "phonopy, phonon dispersion from given force constants (22 atoms): 2 s on 4 vCPUs (Intel Xeon).", "Together these used 23 vCPU-hours."]}}